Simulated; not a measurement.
{"formula": "Ba12Ga3O4", "space_group": "Im-3", "property": "orbital make-up of the electronic states", "method": {"name": "r²SCAN+rVV10, with Löwdin's projections of the states", "program": "our DFT code", "known_error": "In our tests on 61 crystals, our DFT code and VASP agreed within 0.05 eV on a centre and 1 point on a share nine times in ten, but another choice of orbitals often changes a share by 10 to 60% of itself, and typically moves a centre by 0.1 eV, or by 0.3 for an early metal's d and 0.7 for a metal's p."}, "notes": ["Our DFT code projects the states on free atoms' orbitals, made orthogonal by Löwdin's method, and our own script averages over energy, so counts and shares are approximate.", "A shell's centre is the mean energy of the middle 80% of its filled states, over all its element's atoms, and its marks are the means around their 10% and 90% points. Its count includes its share of the bonds, so a formally empty shell has one too.", "What a shell has below the lowest energy that is counted, as in the 2s bands of N, O and F, is left out, so its count can be short.", "Energies are from the Fermi level, and states are counted down to −12 eV, or −17 for Ba 5p and Ga 4s. A shell may have gaps between its marks, so its centre is a mean and needn't be a level. Weight in a distant band can pull a mark far out, and the centre too.", "Densities of states are of both spins, and are converged to about 5%, except beside narrow peaks and in dips. Those at the Fermi level are averaged over about 0.1 eV, so beside a steep edge they take in its tail.", "The rest of the states lies in shells that aren't named, such as most elements' outer s, or in no orbital, as between the atoms. Most metals' empty p shells aren't projected on, so their neighbours' counts and shares take in part of that weight.", "The empty d shell of Ba is projected on for the shares, and not for the counts.", "The d shell of Ba is wide enough to take in part of the neighbours' states, so its weight at the Fermi level can be too high.", "These states are calculated without spin–orbit coupling, which would split Ba 5p."], "structure": {"cell": {"a": 10.826}, "sites": [["Ba", "24g", 0, 0.2271, 0.2819], ["Ga", "6b", 0, 0.5, 0.5], ["O", "8c", 0.25, 0.25, 0.25]], "relaxed_in": "r²SCAN+rVV10", "starting_structure": "a calculated one from the Alexandria database"}, "values": {"filled_shells": {"Ba 5p": {"electrons_per_atom": 5.9, "centre_eV": -14.14, "lower_mark_eV": -14.7, "upper_mark_eV": -13.7}, "Ga 4s": {"electrons_per_atom": 1.6, "centre_eV": -5.22, "lower_mark_eV": -5.4, "upper_mark_eV": -4.9}, "Ga 4p": {"electrons_per_atom": 3.4, "centre_eV": -0.64, "lower_mark_eV": -1.2, "upper_mark_eV": -0.1}, "O 2p": {"electrons_per_atom": 5.3, "centre_eV": -3.81, "lower_mark_eV": -4.4, "upper_mark_eV": -3.2}}, "states_at_the_fermi_level_per_eV_per_atom": 0.44, "mean_states_per_eV_per_atom_in_ranges_from_the_fermi_level": {"−1.5 to 0 eV": 0.65, "−0.3 to 0 eV": 0.76, "0 to 0.3 eV": 0.23, "0 to 1.5 eV": 0.66}, "shares_at_the_fermi_level_percent": {"Ba 5d": 46, "Ga 4p": 43, "O 2p": 1, "the rest": 10}, "states_at_the_fermi_level_per_eV_per_atom_of_its_element": {"Ba 5d": 0.32, "Ga 4s": 0.008, "Ga 4p": 1.2, "O 2p": 0.011}}, "ground_state": {"method": "r²SCAN+rVV10", "program": "our DFT code", "energy_above_hull_meV_per_atom": 23, "magnetic_order": "none"}, "notes_on_the_results": {"notes": ["Within 1.5 eV of the Fermi level the density of states, per eV and atom and averaged over about 0.1 eV, is highest (1.05) at +0.85 eV. Within 1.5 eV of the Fermi level it is lowest (0.17) at +0.25 eV."]}, "run_times": {"this_property": ["Our DFT code, r²SCAN+rVV10 single point with density of states, 2 runs (19 atoms, 5×5×5 k-mesh, 9×9×9 k-mesh for the density of states): 29 to 40 s each on 16 vCPUs (AMD EPYC).", "Of these, the runs added for the analysis of the shells (methods run: r²SCAN+rVV10) used 7.7 vCPU-minutes.", "Of these, the runs added for the analysis of the Fermi level (methods run: r²SCAN+rVV10) used 11 vCPU-minutes.", "A calculation may also rest on runs that weren't added for it."]}}